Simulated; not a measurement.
{"formula": "KPaCl6", "space_group": "C2/m", "property": "relaxed structure and formation energy", "method": {"name": "r²SCAN+rVV10", "program": "dft", "known_error": "On compounds of Pa to Cm in our tests, with or without rVV10, it missed over 50 measured formation enthalpies by 0.07 to 0.08 eV per atom and 147 volumes by 2.2% on average. Its competing phases and elements may have used any of our builds. Put on one zero, their energies agreed within 0.13 meV per atom in nine of ten, but about one magnetic run in fifty ended in another state."}, "notes": ["The values with spin–orbit coupling rest on a further run, with no atom moved. All the others leave it out. With Pa to Cm we haven't tested the coupling's effect on the formation energy against measurement, and it can differ much between functionals and between programs.", "The hull is built from a list of measured and predicted phases of these elements, in the same method. Most of those were relaxed by a learned potential and then loosely by DFT, which in a few left the potential's cell as it was.", "In our tests the cohesive energies of Th to Cm missed by up to 1 eV per atom.", "A label such as Cl1 counts that element's sites, in the structure's order.", "The formation energy is relative to bcc K, tetragonal Pa and Cl₂ molecules.", "Our list of phases has no other structure of this formula, so none was compared.", "Few compounds of Pa have been made, so a missing competing phase is likelier than usual.", "Protactinium has no stable isotope, so this crystal is radioactive.", "Where empty 5f levels set the gap, that in r²SCAN+rVV10 can be far narrower than a hybrid functional's, and we haven't tested it against measurement.", "With spin–orbit coupling a gap in r²SCAN+rVV10 is usually too narrow, so it needn't be nearer the real one than the gap without."], "caution": "Some of these results are doubtful; see the notes after them.", "values": {"formation_energy_eV_per_atom": -2.239, "energy_above_hull_meV_per_atom": 0, "cohesive_energy_eV_per_atom": 4.2, "band_gap_eV": 2.77, "gap_is_direct": false, "least_direct_gap_eV": 2.8, "density_g_per_cm3": 3.24, "volume_Å3_per_atom": 30.92, "magnetic_order": "none", "formation_energy_with_spin_orbit_eV_per_atom": -2.25, "band_gap_with_spin_orbit_eV": 2.63, "least_direct_gap_with_spin_orbit_eV": 2.63, "dimensions_of_bonding": 3, "is_polar": false, "nearest_neighbours_Å": {"Pa–Cl": 2.54, "K–Cl": 3.13}, "neighbours": {"K": "10 Cl (2 at 3.13, 4 at 3.37 and 4 at 3.89 Å) [2 more Cl at 4.05 Å]", "Pa": "6 Cl (2 at 2.54 and 4 at 2.55 Å) [PaCl₆ octahedron]", "Cl1": "1 Pa at 2.54 Å and 1 K at 3.13 Å", "Cl2": "1 Pa at 2.55 Å and 2 K at 3.37 and 3.89 Å"}, "lowest_mixture_of_other_formulas": [{"formula": "PaCl5", "space_group": "C2/c", "share_of_atoms": 0.75, "formation_energy_eV_per_atom": -2.158, "structure_is_from": "the Materials Project"}, {"formula": "KCl", "space_group": "Fm-3m", "share_of_atoms": 0.25, "formation_energy_eV_per_atom": -2.288, "structure_is_from": "the Materials Project"}], "energy_above_that_mixture_meV_per_atom": -49}, "structure": {"cell": {"a": 7.754, "b": 10.278, "c": 6.363, "beta": 102.75}, "sites": [["K", "2a", 0, 0, 0], ["Pa", "2d", 0, 0.5, 0.5], ["Cl", "4i", 0.2171, 0, 0.6402], ["Cl", "8j", 0.1359, 0.3277, 0.7754]], "relaxed_in": "r²SCAN+rVV10", "before_relaxation": {"source": "a calculated one from the Alexandria database", "space_group": "C2/m", "cell": {"a": 7.601, "b": 11.651, "c": 7.029, "beta": 104.19}, "sites": [["K", "2a", 0, 0, 0], ["Pa", "2d", 0, 0.5, 0.5], ["Cl", "4i", 0.2545, 0, 0.6927], ["Cl", "8j", 0.1782, 0.3463, 0.7295]]}}, "notes_on_the_results": {"notes": ["DFT reaches this structure both by itself and after a learned potential has taken the relaxation's first steps. No distortion of lower symmetry was looked for, except any that an order of spins or orbitals brings, so the crystal may be unstable against one.", "The crystal's relaxation moved far from the starting structure.", "The crystal's strongest bonds, judged by their lengths, formed layers before its relaxation, and now form a three-dimensional network. A bond that joins them, K–Cl, has shortened from 4.79 to 3.89 Å.", "No moments survive from a start with parallel spins.", "The band gap is indirect, from Γ to the zone-boundary point k = (0, 1, 0.5). The least direct gap lies at Γ. Here k is in the reciprocal axes of the conventional cell."]}, "run_times": {"relaxation_and_ground_state": ["The learned potential PET-MAD, first guess at the structure, which DFT may not use (8 atoms): 11 s on 4 vCPUs (Intel Xeon).", "r²SCAN+rVV10 single point, 3 runs (8 atoms): from 4 s (3×3×3 k-mesh) to 29 s (42 k-points, spin-polarised) on 4 vCPUs, summing to 44 s.", "r²SCAN+rVV10 relaxation, 2 runs (8 atoms): 7 s (160 k-points, 2 steps) and 8 s (42 k-points, 9 steps) on 16 vCPUs (AMD EPYC).", "r²SCAN+rVV10 relaxation, 3 runs (8 atoms): from 6 s (40 k-points, 2 steps) to 17 s (3×3×3 k-mesh, 8 steps) on 4 vCPUs, summing to 39 s.", "r²SCAN+rVV10 single point with band energies (8 atoms, 40 k-points, bands at 98 k-points): 10 s on 16 vCPUs (Intel Xeon).", "r²SCAN+rVV10 single point with band energies (8 atoms, 40 k-points, bands at 21 k-points): 6 s on 4 vCPUs (AMD EPYC).", "r²SCAN+rVV10+SOC single point with band energies, 2 runs (8 atoms, 3×3×3 k-mesh): 5 s (with a search for the band edges over many further k-points) and 6 s (bands at 12 k-points) on 16 vCPUs (AMD EPYC).", "Together these used 16 vCPU-minutes."]}}